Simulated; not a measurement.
{"formula": "BaSiTeO6", "space_group": "P312", "property": "piezoelectric response", "method": {"name": "r²SCAN, from the Berry phases and stresses of strained cells, the Born charges and the vibrations at Γ, at 0 K", "program": "dft", "known_error": "In our tests of r²SCAN on three crystals like wurtzite, d₃₃ was 2 to 20% from the measured one, and a soft crystal's coefficients, or those whose electrons' and atoms' parts largely cancel, can be much further off."}, "notes": ["The coefficients are the independent ones of one domain, in Voigt's notation, with x along a and y in the plane of a and b. e is for a held strain, and d for a free crystal. Both change sign in the inverted crystal.", "The values leave out spin–orbit coupling.", "The remaining notes are on the crystal's structure and ground state.", "The gap in r²SCAN is typically 20 to 30% too narrow, by our tests."], "structure": {"cell": {"a": 4.98, "c": 5.849}, "sites": [["Ba", "1a", 0, 0, 0], ["Si", "1d", "1/3", "2/3", 0.5], ["Te", "1f", "2/3", "1/3", 0.5], ["O", "6l", 0.0185, 0.3964, 0.6794]], "relaxed_in": "r²SCAN", "starting_structure": "a calculated one, made by putting other elements into a structure from the Materials Project or the Crystallography Open Database and relaxing it with the learned potential PET-OMat"}, "values": {"largest_longitudinal_e_C_per_m2": 0.24, "largest_longitudinal_d_pC_per_N": 2.2, "largest_shear_d_pC_per_N": 6.2, "size_of_hydrostatic_d_pC_per_N": 0.0, "largest_longitudinal_g_mV_m_per_N": 24.0, "largest_thickness_coupling_k2_percent": 0.2, "largest_shear_thickness_coupling_k2_percent": 1.2, "largest_clamped_film_e31f_C_per_m2": 0.4, "largest_harvesting_figure_GPa": 1.7, "e_C_per_m2": {"e14": -0.13, "e22": -0.24}, "d_pC_per_N": {"d14": -5.4, "d22": -2.2}, "elastic_constants_GPa": {"C11": 262, "C12": 104, "C13": 55.7, "C33": 152, "C44": 40.7, "C15": -20.3}}, "ground_state": {"method": "r²SCAN", "program": "dft", "energy_above_hull_meV_per_atom": 18, "magnetic_order": "none"}, "notes_on_the_results": {"notes": ["The longitudinal e is largest in size along the lattice's [1 −1 0], at −0.24 C/m². Of that, +0.05 comes from the electrons with the atoms held, and −0.29 from the atoms' shifts, to which the vibration at 344 cm⁻¹ (80% O and 20% Te, by kinetic energy) gives −0.23.", "A plate's most nearly longitudinal thickness vibration has a coupling k² of up to 0.2%, with the plate's normal along the lattice's [1 −1 0]. Along it, the static permittivity with the cell held is 10.2, and the stiffness against stretching is 262 GPa. A shear thickness vibration's k² is up to 1.2%, with the normal along (x, y, z) = (−0.86, 0.00, 0.50). Its motion is along (x, y, z) = (0.00, 1.00, 0.00), with an e of 0.24 C/m² in size and a stiffness at zero field of 51.5 GPa. The static permittivity along that normal is 9.6.", "In a film that its substrate holds in the plane, the transverse coefficient e₃₁,f, which is the charge on its faces for a stretch in the plane, is up to 0.40 C/m² in size, with the film's normal along the lattice's [1 −1 0]. With that normal, e₃₁,f is +0.40 C/m² for a stretch along (x, y, z) = (0.46, 0.80, −0.39), against −0.01 for one across that. Of the +0.40, 0.00 comes from the electrons with the atoms held, and +0.40 from the atoms' shifts, to which the vibration at 452 cm⁻¹ (85% O and 13% Te, by kinetic energy) gives +0.44. The harvesting figure e₃₁,f²/ε is up to 1.7 GPa, with the normal along the lattice's [1 −1 0], where the film's relative permittivity is 10.2.", "In size, the largest longitudinal d is 2.2 pC/N, along the lattice's [1 −1 0]. The largest voltage coefficient g of a plate with electrodes on its faces, which is d over the free crystal's permittivity, both along its normal, is 24.0 mV m/N, along the lattice's [1 −1 0]. The largest shear coefficient of any cut is 6.2 pC/N in size, with the field along (x, y, z) = (0.94, 0.00, 0.34), and the shear in the plane normal to the field. The crystal isn't polar, so an equal pressure on all sides gives no polarisation."]}, "run_times": {"this_property": ["r²SCAN DFPT Γ-point phonons, permittivity and Born charges with their ground state (9 atoms, 81 k-points, further k-points of its own for the field's response): 16 s on 16 vCPUs (AMD EPYC).", "r²SCAN single point with Berry-phase polarisation, 5 runs (9 atoms, 5×5×5 k-mesh): 5 to 8 s each on 4 vCPUs (AMD EPYC), summing to 34 s.", "Together these used 6.5 vCPU-minutes."]}}